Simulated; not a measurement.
{"formula": "MnAl2SeS3", "space_group": "P1", "property": "band gap and magnetic moments under pressure", "method": {"name": "r²SCAN, from cells of slightly less and more volume with the shape and atoms relaxed, at 0 K", "program": "dft", "known_error": "In our tests of r²SCAN on nine mostly stiff crystals without moments, the gap's dE/d ln V was on average 1.0 eV from the measured one and its dE/dP 7 meV per GPa, though a soft crystal's error per GPa can be many times that, and those tests say nothing of a magnet's slopes."}, "notes": ["The remaining notes are on the crystal's structure and ground state.", "r²SCAN can choose the wrong magnetic order, or give one to a crystal that really has none."], "caution": "The crystal's structure or ground state is in some doubt; see the notes after the results.", "values": {"gap_slope_with_pressure_meV_per_GPa": -48.4, "gap_slope_with_log_volume_eV": 2.1, "least_direct_gap_slope_with_log_volume_eV": 2.79, "log_moment_slope_with_log_volume": 0.04, "hydrostatic_bulk_modulus_GPa": 43.3}, "structure": {"cell": {"a": 5.494, "b": 5.559, "c": 6.439, "alpha": 114.6, "beta": 114.72, "gamma": 90.59}, "sites": [["Mn", "1a", 0, 0, 0], ["Al", "1a", 0.2317, 0.7437, 0.4864], ["Al", "1a", 0.4859, 0.5074, 0.9936], ["Se", "1a", 0.5993, 0.1332, 0.7198], ["S", "1a", 0.1279, 0.6185, 0.7367], ["S", "1a", 0.3711, 0.4015, 0.2495], ["S", "1a", 0.8603, 0.8577, 0.2496]], "relaxed_in": "r²SCAN", "starting_structure": "a calculated one from the Open Quantum Materials Database"}, "ground_state": {"method": "r²SCAN", "program": "dft", "energy_above_hull_meV_per_atom": 4, "band_gap_eV": 2.71, "magnetic_order": "antiferromagnetic"}, "notes_on_the_results": {"notes": ["With 2% less and more volume (steps of 0.02 in ln V), and the shape and atoms relaxed, in the same magnetic order, the pressure changes by +0.90 and −0.83 GPa, which is a bulk modulus of 43.3 GPa. Each 1% of volume changes a by 0.38%, b by 0.38% and c by 0.25%, and the angles too.", "The r²SCAN gap changes by −44 meV when squeezed and by +40 meV when stretched, so dE/d ln V is 2.10 eV and dE/dP is −48.4 meV per GPa.", "The least direct gap changes by −61 meV when squeezed and by +51 meV when stretched, so its dE/d ln V is 2.79 eV and its dE/dP is −64.5 meV per GPa.", "The integral of the spin density's size, which is 0.71 μB per atom, changes by −0.08% when squeezed and by +0.08% when stretched, so d ln m/d ln V is 0.04.", "The remaining notes are on the crystal's structure and ground state.", "Without a U, the gap in r²SCAN of a compound with moments on an open d shell can be several times too narrow."]}, "run_times": {"this_property": ["r²SCAN relaxation in a fixed cell, 9 runs (14 atoms, 140 k-points, spin-polarised): from 38 s (1 step) to 93 s (4 steps) on 16 vCPUs (AMD EPYC), summing to 8.7 min.", "r²SCAN single point with band energies, 3 runs (14 atoms, 140 k-points, spin-polarised): from 26 s to 41 s (both of those: bands at 57 k-points) on 16 vCPUs (AMD EPYC), summing to 1.7 min.", "Together these used 2.8 vCPU-hours."]}}